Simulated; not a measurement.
{"formula": "CeTbEr2N4", "space_group": "P2/m", "property": "magnetic ground state among collinear orders", "method": {"name": "r²SCAN", "program": "our DFT code", "known_error": "On compounds of Ce, Yb and the actinides in our tests, it told rightly whether a magnet has a net moment or is an antiferromagnet in 29 of 41, and gave moments to 30 of 43 that have no magnetic order. Its competing phases and elements may have used any of our builds. Put on one zero, their energies agreed within 0.13 meV per atom in nine of ten, but about one magnetic run in fifty ended in another state."}, "notes": ["The moments are spins alone, and a site's is that within a sphere whose radius is about 0.4 of its atom's shortest bond.", "Tb and Er are calculated as trivalent, with their 4f electrons held in the core, so those moments and levels are left out. Their PAW files are pslibrary's, regenerated with an added f projector that was set by agreement with VASP.", "r²SCAN leaves the 4f electron of trivalent Ce at the Fermi level, which can make an insulator a metal. A partly filled 4f shell has several states in r²SCAN, and a calculation can end in one that is up to 0.1 eV per atom above the lowest.", "r²SCAN can give a metal moments that are too large, or that the real one lacks, and can choose the wrong order.", "The moment on Ce is the spin alone, without the orbital moment, which opposes the spin and is usually larger."], "caution": "Some of these results are doubtful; see the notes after them.", "structure": {"cell": {"a": 6.006, "b": 3.469, "c": 6.01, "beta": 109.32}, "sites": [["Ce", "1a", 0, 0, 0], ["Tb", "1e", 0.5, 0.5, 0], ["Er", "1f", 0, 0.5, 0.5], ["Er", "1g", 0.5, 0, 0.5], ["N", "2m", 0.2479, 0, 0.7453], ["N", "2n", 0.2535, 0.5, 0.2572]], "relaxed_in": "r²SCAN", "starting_structure": "a calculated one from the Alexandria database"}, "values": {"magnetic_order_without_the_4f_moments_of_Tb_and_Er": "antiferromagnetic", "kind_of_order_is_decided_in_this_method": false, "net_moment_without_the_4f_moments_of_Tb_and_Er_μB_per_formula_unit": 0.0, "site_moments_without_the_4f_moments_of_Tb_and_Er_μB": {"Ce": [0.47, -0.47]}, "list_of_orders": [{"order": "the ground state's order (spins opposed in none of the Ce–Ce pairs at 3.47 Å and all at 6.01 Å)", "energy_meV_per_magnetic_atom": -2.8}, {"order": "parallel spins", "energy_meV_per_magnetic_atom": 0}, {"order": "spins opposed in none of the Ce–Ce pairs at 3.47 Å and half at 6.01 Å", "energy_meV_per_magnetic_atom": 1.0}, {"order": "spins opposed in half of the Ce–Ce pairs at 3.47 Å and half at 6.01 Å", "energy_meV_per_magnetic_atom": 9.4}, {"order": "spins opposed in all of the Ce–Ce pairs at 3.47 Å and all at 6.01 Å", "energy_meV_per_magnetic_atom": 14.8}]}, "ground_state": {"method": "r²SCAN", "program": "our DFT code", "energy_above_hull_meV_per_atom": 21}, "notes_on_the_results": {"notes": ["By their coarse meshes of k-points, the list's energies can be several meV off.", "The magnetic order is undecided, since the lowest states are too close to rank with confidence. One of them has a net moment of 0.6 μB per formula unit, and the values are for another. Spins are parallel out to 3.47 Å, and opposed in all of the Ce–Ce pairs at 6.01 Å and in 2/3 at 6.94 Å. The spins form alternating (1 0 −1) layers, 4.9 Å apart.", "This is the lowest state found from 11 collinear starts. The list's distances and energies, per Ce, are from rougher runs with fewer k-points, on the structure relaxed from parallel spins. With the full k-points, and relaxed only where that promised a gain, this state lies 0.8 meV per Ce below parallel spins. Relaxing this order promised next to no gain, so its structure is the one to which the parallel start relaxed. The list leaves out further states, from +9.6 up."]}}